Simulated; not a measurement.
{"formula": "Sr2Pt4AgGa3", "space_group": "P-4m2", "property": "electric field gradients and quadrupole couplings", "method": {"name": "r²SCAN", "program": "dft", "known_error": "These runs use's own PAW data, which differ from the ground state's."}, "notes": ["The gradients are for atoms at rest. Vzz is the tensor's principal value of largest size. A coupling is the size of eQVzz/h, for the isotope's tabulated quadrupole moment Q (Stone, IAEA, INDC(NDS)-0833, 2021). A site's number counts its element's sites in the structure's order.", "Spin–orbit coupling is left out, which can move the gradients at and beside Pt. In our tests it moved some heavy elements' by next to nothing, and Bi's in Bi₂Se₃ by over half."], "caution": "Some of these results are doubtful; see the notes after them.", "structure": {"cell": {"a": 4.237, "c": 11.074}, "sites": [["Sr", "2g", 0, 0.5, 0.2525], ["Pt", "1a", 0, 0, 0], ["Pt", "1b", 0.5, 0.5, 0], ["Pt", "2g", 0, 0.5, 0.6495], ["Ag", "1c", 0.5, 0.5, 0.5], ["Ga", "1d", 0, 0, 0.5], ["Ga", "2g", 0, 0.5, 0.8733]], "relaxed_in": "r²SCAN", "starting_structure": "a calculated one from the Alexandria database"}, "values": {"sites": {"Sr": {"Vzz_1e21_V_per_m2": 3.23, "asymmetry": 0.4, "isotope": "87Sr", "quadrupole_coupling_size_MHz": 23.8, "highest_NQR_line_MHz": 3.92}, "Pt1": {"Vzz_1e21_V_per_m2": 7.17, "asymmetry": 0.0, "Vzz_axis": "along c"}, "Pt2": {"Vzz_1e21_V_per_m2": 7.71, "asymmetry": 0.0, "Vzz_axis": "along c"}, "Pt3": {"Vzz_1e21_V_per_m2": -17.9, "asymmetry": 0.03, "Vzz_axis": "along c (towards a neighbouring Ga)"}, "Ag": {"Vzz_1e21_V_per_m2": 1.02, "asymmetry": 0.0}, "Ga1": {"Vzz_1e21_V_per_m2": -2.33, "asymmetry": 0.0, "isotope": "69Ga", "quadrupole_coupling_size_MHz": 9.64, "highest_NQR_line_MHz": 4.82}, "Ga2": {"Vzz_1e21_V_per_m2": -6.38, "asymmetry": 0.01, "isotope": "69Ga", "quadrupole_coupling_size_MHz": 26.4, "highest_NQR_line_MHz": 13.2}}}, "ground_state": {"method": "r²SCAN", "program": "dft", "energy_above_hull_meV_per_atom": 42, "magnetic_order": "none"}, "notes_on_the_results": {"notes": ["By Löwdin's projections in the DFT code, Pt1's d orbitals hold 9.00 electrons, and dxy + dx²−y² − (dxz + dyz)/2 − dz² is −0.10, with z along the axis of Vzz; Pt2's d orbitals hold 9.01 electrons, and dxy + dx²−y² − (dxz + dyz)/2 − dz² is −0.10, with z along the axis of Vzz; Pt3's d orbitals hold 9.13 electrons, and dxy + dx²−y² − (dxz + dyz)/2 − dz² is +0.10, with z along the axis of Vzz. These counts move charge from anions to cations, so they compare only between sites with like neighbours, and to about 0.03 electron. A positive imbalance makes Vzz more positive, but uneven p orbitals, which aren't counted, often outweigh it.", "The gradient at Pt1, Pt2 and Pt3 is what is left of large parts that cancel.", "At Sr, Ag, Ga1 and Ga2, a coarser mesh of k-points may change the gradient by up to a quarter, or by 0.04 × 10²¹ V/m² where it is small.", "We haven't compared a gradient at Pt1, Pt2 and Pt3 with measurement, so the known error doesn't cover it."]}, "run_times": {"this_property": ["r²SCAN single point with electric field gradients (10 atoms, 1,960 k-points): 3.2 min on 4 vCPUs (Intel Xeon).", "r²SCAN single point with electric field gradients on a coarser k-mesh as a check (10 atoms, 968 k-points): 42 s on 4 vCPUs (Intel Xeon).", "r²SCAN single point (10 atoms, 432 k-points): 39 s on 4 vCPUs (AMD EPYC).", "Together these used 18 vCPU-minutes."]}}